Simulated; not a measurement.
{"formula": "NiIr3", "space_group": "Pmmm", "property": "altermagnetism and spin splitting", "method": {"name": "r²SCAN", "program": "dft", "known_error": "Its classing of a given order agreed with a second analysis for all 137 antiferromagnets in our tests, so it is as sure as the calculated order and structure."}, "notes": ["In the calculated order, spins are opposed in all of the Ni–Ni pairs at 2.70 Å and in none at 3.74 Å. The real crystal's pattern can be another.", "The values leave out spin–orbit coupling."], "caution": "The crystal's structure or ground state is in some doubt; see the notes after the results.", "structure": {"cell": {"a": 2.698, "b": 3.738, "c": 5.311}, "sites": [["Ni", "1a", 0, 0, 0], ["Ir", "1c", 0, 0, 0.5], ["Ir", "2t", 0.5, 0.5, 0.2435]], "relaxed_in": "r²SCAN", "starting_structure": "a calculated one from the Alexandria database"}, "values": {"is_altermagnet": false, "largest_spin_moment_within_a_sphere_μB": 0.42}, "ground_state": {"method": "r²SCAN", "program": "dft", "energy_above_hull_meV_per_atom": 25, "magnetic_order": "antiferromagnetic"}, "notes_on_the_results": {"notes": ["It isn't an altermagnet, since a translation takes one spin's atoms to the other's, which makes the two spins' bands the same at every k-point. None of the orders that were searched is one.", "The remaining notes are on the crystal's structure and ground state.", "Another structure of this formula, one from the Materials Project in space group I4/mmm, lies 6 meV per atom below the crystal.", "DFT often gives a metal weak moments that the real one lacks, so this one's may not be real."]}}